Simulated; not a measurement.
{"formula": "LiMn5Cl12", "space_group": "C2/m", "property": "effective masses", "method": {"name": "r²SCAN+U+rVV10 without spin–orbit coupling or phonons, as the bare bands' conductivity masses, averaged over each edge's carriers at 300 K", "program": "The DFT code and BoltzTraP2 26.3.1", "known_error": "Our tests don't cover masses that fail their checks, or that are from a gap under 0.1 eV."}, "notes": ["Values are capped at 50 mₑ. A heavier mass is only rough, and the interpolation's noise can make it far too light.", "The calculated cell is nearly 3 copies of a smaller one. That folds the bands, so the next band can be the same one, brought from another wavevector.", "These masses can depend strongly on the U, and with the same U two codes differed by a quarter in one of our tests. Real carriers in such a crystal may hop as small polarons, which are left out.", "The remaining notes are on the crystal's structure and ground state.", "In our tests on five chlorides and bromides, the gap in r²SCAN with a U was up to 1.5 eV too narrow.", "r²SCAN+U+rVV10 can choose the wrong magnetic order, or give one to a crystal that really has none."], "caution": "Some of these results are doubtful; see the notes after them.", "structure": {"cell": {"a": 6.29, "b": 11.016, "c": 11.766, "beta": 80.36}, "sites": [["Li", "2a", 0, 0, 0], ["Mn", "2d", 0, 0.5, 0.5], ["Mn", "4g", 0, 0.3355, 0], ["Mn", "4h", 0, 0.1665, 0.5], ["Cl", "4i", 0.1279, 0, 0.6218], ["Cl", "4i", 0.3028, 0, 0.1188], ["Cl", "8j", 0.1281, 0.3333, 0.6212], ["Cl", "8j", 0.2162, 0.1716, 0.8838]], "relaxed_in": "r²SCAN+U+rVV10 (U = 1.7 eV on Mn)", "starting_structure": "a guess, made by putting other elements into another crystal's structure, and relaxing or resizing it with learned potentials"}, "values": {"electron_mass_mₑ": null, "hole_mass_mₑ": null}, "ground_state": {"method": "r²SCAN+U+rVV10", "program": "dft", "energy_above_hull_meV_per_atom": 9, "magnetic_order": "ferromagnetic", "kind_of_order_is_decided_in_this_method": false}, "notes_on_the_results": {"notes": ["Carrier masses, by BoltzTraP2 on the DFT code's bands in r²SCAN+U+rVV10 without spin–orbit coupling, whose gap is 0.07 eV. They are averaged over the carriers in all of a band edge's valleys at 300 K, with one relaxation time, and over magnetic domains. The figures in these notes are only a guide, and aren't given as values.", "Electrons: 1.13 mₑ along a, 3.14 along b and 50 normal to the ab plane, with a harmonic mean of 2.45. Within the layers the mass runs from 1.13 mₑ along a to 3.14 along b, with a harmonic mean of 1.66. Their density-of-states mass, that of one band with both spins which would hold as many carriers as all their valleys do, is 4.18 mₑ. At the edge's own wavevector, the next band of its spin lies 5.50 eV higher. Among the states within 0.1 eV of the edge, that vertical distance falls to about 4.81 eV. The other spin's edge lies about 3.51 eV higher.", "Holes: 5.98 mₑ at 25° from a, 11.0 along b and 12.9 at 4° from [10−1], with a harmonic mean of 8.93. Within the layers the mass runs from 6.59 mₑ along a to 11.0 along b, with a harmonic mean of 8.24. Their density-of-states mass, that of one band with both spins which would hold as many carriers as all their valleys do, is 7.06 mₑ. At the edge's own wavevector, the next band of its spin lies 0.22 eV lower. Among the states within 0.1 eV of the edge, that vertical distance falls to zero. The other spin's edge lies about 1.08 eV lower.", "With a gap under 0.1 eV the masses are unsure, since a slight error in the levels could close it, or change a light mass greatly.", "The remaining notes are on the crystal's structure and ground state.", "The magnetic order is undecided, since the lowest states are too close to rank with confidence.", "A distortion to a lower symmetry strains the crystal by up to 1.4% and shifts atoms by up to 0.06 Å, which is averaged out in the structure that is given."]}, "run_times": {"this_property": ["r²SCAN+U+rVV10 single point with band energies, 6 runs (18 atoms, 252 k-points, spin-polarised): from 44 s (bands at 2 k-points) to 2.6 min (bands at 85 k-points) on 16 vCPUs (Intel Xeon), summing to 10 min.", "BoltzTraP2, band interpolation and Boltzmann transport (18 atoms, 8 bands, 625 irreducible k-points): 5 s on 4 vCPUs (AMD EPYC).", "Together these used 2.8 vCPU-hours."]}}